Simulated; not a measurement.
{"formula": "RbNpSbO6", "space_group": "Imma", "property": "orbital make-up of the electronic states", "method": {"name": "r²SCAN+U (U = 1 eV on Np), with Löwdin's projections of the states", "program": "dft", "known_error": "We haven't tested it with a U on an f shell, and without a U another choice of orbitals often changes a share by 10 to 60% of itself, and typically moves a centre by 0.1 eV, or by 0.3 for an early metal's d and 0.7 for a metal's p."}, "notes": ["The DFT code projects the states on free atoms' orbitals, made orthogonal by Löwdin's method, and our own script averages over energy, so counts and shares are approximate.", "A shell's centre is the mean energy of the middle 80% of its filled states, over all its element's atoms, and its marks are the means around their 10% and 90% points. Its count includes its share of the bonds, so a formally empty shell has one too.", "What a shell has below the lowest energy that is counted, as in the 2s bands of N, O and F, is left out, so its count can be short.", "Energies are from the valence-band top, and states are counted down to −12 eV, or −17 for Rb 4p and Sb 5s. A shell may have gaps between its marks, so its centre is a mean and needn't be a level. Weight in a distant band can pull a mark far out, and the centre too.", "The U lowers the filled states of the shell that it acts on and raises the empty ones, so these figures depend on its size.", "In reality the 5f states of Np are much changed by spin–orbit coupling and by correlation, which are left out, so their figures are only a rough guide.", "The shares of the highest filled and the lowest empty state are means over any states that are degenerate with them. Those within 0.3 eV can differ, since a flatter band nearby can outweigh that state.", "The rest of the states lies in shells that aren't named, such as most elements' outer s, or in no orbital, as between the atoms. Most metals' empty p shells aren't projected on, so their neighbours' counts and shares take in part of that weight.", "The d shell of Np is wide enough to take in part of the neighbours' states, so its weight in the filled states can be too high.", "These states are calculated without spin–orbit coupling, which would split Rb 4p and Sb 5p.", "The remaining notes are on the crystal's structure and ground state.", "The ground state's moments on neptunium are the spins alone, without the orbital moments that spin–orbit coupling brings. The real moments on neptunium, and their order, may be quite different, or they may vanish.", "With spin–orbit coupling a gap in r²SCAN+U is usually too narrow, so it needn't be nearer the real one than the gap without.", "r²SCAN+U can choose the wrong magnetic order, or give one to a crystal that really has none."], "caution": "The crystal's structure or ground state is in some doubt; see the notes after the results.", "values": {"filled_shells": {"Rb 4p": {"electrons_per_atom": 6.0, "centre_eV": -9.27, "lower_mark_eV": -9.3, "upper_mark_eV": -9.2}, "Np 6d": {"electrons_per_atom": 1.7, "centre_eV": -3.36, "lower_mark_eV": -5.4, "upper_mark_eV": -1.8}, "Np 5f": {"electrons_per_atom": 3.5, "centre_eV": -1.59, "lower_mark_eV": -3.2, "upper_mark_eV": -0.5}, "Sb 5s": {"electrons_per_atom": 0.7, "centre_eV": -7.99, "lower_mark_eV": -12.3, "upper_mark_eV": -5.6}, "Sb 5p": {"electrons_per_atom": 1.0, "centre_eV": -4.62, "lower_mark_eV": -6.0, "upper_mark_eV": -2.4}, "O 2p": {"electrons_per_atom": 4.7, "centre_eV": -2.24, "lower_mark_eV": -4.9, "upper_mark_eV": -0.7}}, "shares_within_0.3_eV_of_the_valence_band_top_percent": {"O 2p": 88, "Np 5f": 7, "the rest": 5}, "shares_within_0.3_eV_of_the_conduction_band_bottom_percent": {"Np 5f": 73, "Sb 5s": 9, "O 2p": 9, "Np 6d": 1, "the rest": 8}, "shares_of_the_highest_filled_state_percent": {"O 2p": 87, "Np 5f": 9, "the rest": 4}, "shares_of_the_lowest_empty_state_percent": {"Np 5f": 75, "Sb 5s": 10, "O 2p": 6, "the rest": 9}}, "structure": {"cell": {"a": 7.287, "b": 7.807, "c": 10.688}, "sites": [["Rb", "4e", 0, 0.25, 0.6001], ["Np", "4a", 0, 0, 0], ["Sb", "4c", 0.25, 0.25, 0.25], ["O", "4e", 0, 0.25, 0.3165], ["O", "4e", 0, 0.25, 0.9297], ["O", "16j", 0.1982, 0.0678, 0.1248]], "relaxed_in": "r²SCAN+U (U = 1 eV on Np)", "starting_structure": "a calculated one from the Alexandria database"}, "ground_state": {"method": "r²SCAN+U", "program": "dft", "energy_above_hull_meV_per_atom": 0, "magnetic_order": "antiferromagnetic"}, "notes_on_the_results": {"notes": ["The highest energy at which Rb 4p holds most of the states is −9.17 eV, and the next band begins 0.05 eV above that.", "The remaining notes are on the crystal's structure and ground state.", "The electrons with a U may settle in several states, and this is the lowest that a search found in this cell."]}, "run_times": {"this_property": ["r²SCAN+U single point with density of states (18 atoms, 5×5×5 k-mesh, 11×11×11 k-mesh for the density of states, spin-polarised): 2.0 min on 16 vCPUs (AMD EPYC)."]}}